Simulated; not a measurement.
{"formula": "SiAs4Te7", "space_group": "P-3m1", "property": "refractive index and optical absorption", "method": {"name": "r²SCAN+rVV10 by independent particles, moved to HSE06's gap, without excitons, local fields, phonons or spin–orbit coupling", "program": "dft", "known_error": "In our test on PbTe, whose gap spin–orbit coupling nearly closes, this method falsely made it a solar cell of 28% efficiency."}, "notes": ["Local fields would lower the index and the absorption most for light polarised perpendicular to its layers. In our tests on four layered semiconductors, that index less the one within the layers was 0.2 to 0.6 too high, so a large birefringence may be half the real one, and a small one many times too small or of the wrong sign.", "Coordinates of k are in the reciprocal axes of the conventional cell.", "The remaining notes are on the crystal's structure and ground state.", "With spin–orbit coupling a gap in r²SCAN+rVV10 is usually too narrow, so it needn't be nearer the real one than the gap without."], "caution": "Some of these results are doubtful; see the notes after them.", "structure": {"cell": {"a": 4.054, "c": 23.081}, "sites": [["Si", "1a", 0, 0, 0], ["As", "2d", "1/3", "2/3", 0.1527], ["As", "2d", "1/3", "2/3", 0.4203], ["Te", "1b", 0, 0, 0.5], ["Te", "2c", 0, 0, 0.2212], ["Te", "2d", "1/3", "2/3", 0.6486], ["Te", "2d", "1/3", "2/3", 0.9291]], "relaxed_in": "r²SCAN+rVV10", "starting_structure": "a calculated one from the Alexandria database"}, "values": {"refractive_index_at_long_wavelengths": 8.69, "electronic_permittivity": 75.6, "refractive_index_at_589_nm": 4.91, "refractive_index_at_589_nm_by_polarisation": {"across c": 4.57, "along c": 5.59}, "birefringence_at_long_wavelengths": 1.157, "birefringence_at_589_nm": 1.013, "abbe_number": null, "onset_of_direct_absorption_at_1_per_μm_eV": 0.37, "onset_above_band_gap_eV": 0.04, "onset_of_direct_absorption_at_10_per_μm_eV": 0.5, "direct_absorption_at_589_nm_per_μm": 130, "efficiency_of_an_ideal_solar_cell_0.5_μm_thick_by_direct_absorption_percent": 6.4}, "ground_state": {"method": "r²SCAN+rVV10", "program": "dft", "energy_above_hull_meV_per_atom": 73, "magnetic_order": "none"}, "notes_on_the_results": {"notes": ["Spin–orbit coupling takes much of HSE06's gap, so this spectrum, which lacks it, may be far from the real one.", "Every transition is moved up by 0.16 eV, which makes the least direct gap 0.37 eV, as in HSE06. The band gap in HSE06 is 0.33 eV, and without phonons nothing is absorbed between the two.", "The transition across r²SCAN+rVV10's least direct gap, at a point near k = (0.05, 0.07, 0.13), is allowed: its Kane energy 2|p|²/m is 2.08 eV, as a mean over polarisations (2.5 across c and 1.2 along c).", "Up to 7 eV, the mean ε₂, smoothed, has a peak of 92 at 1.2 eV.", "Light of 589 nm lies above the direct gap, so the index there is the real part of a complex one, which we haven't tested and which can change fast with the wavelength. The mean index doesn't rise from 656 nm to 486, where it is 5.33 and 2.56, so it has no Abbe number.", "Sunlight (AM1.5G) offers 68.3 mA/cm² above the band gap of 0.33 eV, of which a film 500 nm thick on a mirror, with no reflection at its front, absorbs 67.3. With only the radiative loss of a perfect absorber with that gap, a film's efficiency would be 6.4%.", "Spin–orbit coupling, which is left out, narrows the band gap by 0.17 eV, but hardly changes the least direct one. A solar cell's efficiency could be far from this one.", "Spin–orbit coupling may invert these bands, which would make this spectrum's edge false.", "The onsets share the error of HSE06's gap. In our tests on 27 semiconductors to which it gave under 1 eV, HSE06 missed the measured gap by 0.2 eV on average.", "The remaining notes are on the crystal's structure and ground state.", "In r²SCAN+rVV10, a gap as narrow as this crystal's is often half the real one, or less."]}, "run_times": {"this_property": ["HSE06 single point with band energies, 5 runs (12 atoms, 98 k-points): from 82 s (bands at 21 k-points) to 2.1 min (bands at 8 k-points) on 16 vCPUs (AMD EPYC), summing to 8.3 min.", "r²SCAN+rVV10 single point with independent-particle optics, 2 runs (12 atoms, 144 k-points): 42 s (1 k-point for the optics, 16 empty bands) and 14 min (59 empty bands) on 4 vCPUs (AMD EPYC).", "Together these used 3.2 vCPU-hours."]}}